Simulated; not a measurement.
{"formula": "CoAs3", "space_group": "Im-3", "property": "point defect", "of": {"defect": "Te on As's site"}, "method": {"name": "r²SCAN supercell at one k-point, searched from several starting structures in PBEsol, corrected for its size, and set against HSE06's band edges", "program": "VASP 6.6.1, with our DFT code for the band edges and the permittivity, and pydefect 0.10.1 for the correction"}, "notes": ["Only the nearest neighbours are listed, so longer bonds may be left out. HSE06 may make the gap of a non-magnetic compound of Co far too wide, as it does pyrite's by over 1 eV, so levels may lie nearer one edge or both than is given. The edges' error also passes into the formation energies of charged states, and of those with a shallow or localised carrier."], "caution": "Some of these results are doubtful; see the notes after them.", "structure": {"cell": {"a": 8.2}, "sites": [["Co", "8c", 0.25, 0.25, 0.25], ["As", "24g", 0, 0.1507, 0.3417]], "relaxed_in": "r²SCAN", "starting_structure": "a measured one from the Crystallography Open Database"}, "values": {"host_band_gap_eV": 0.61, "stable_charges": [1, 0], "further_charges_may_be_stable": true, "transition_levels": [{"charges": "+1/0", "above_valence_band_eV": 0.59, "below_conduction_band_eV": 0.02, "kind": "shallow donor"}], "formation_energy_with_fermi_level_at_valence_band_top_eV": {"+1": 0.74, "0": 1.32}, "formation_energy_with_fermi_level_in_mid_gap_eV": 1.04, "growth_for_these_energies": {"favours_the_defect": "most", "chemical_potentials_from_elements_at_0_K_eV": {"Te": 0.0, "As": -0.21}, "in_equilibrium_with": ["elemental Te", "solid CoTe₂ from the Materials Project"]}}, "ground_state": {"method": "r²SCAN", "program": "our DFT code", "energy_above_hull_meV_per_atom": 0, "magnetic_order": "none"}, "notes_on_the_results": {"notes": ["Charges from +1 to −1 were calculated, in a supercell of 64 atoms whose images lie 11.6 Å apart. There, at one mean-value k-point, away from Γ, VASP relaxed ten defect structures with PBEsol, and then, with r²SCAN, the best at each charge that the defect held. A relaxation stops, often at its first step in the second functional, once it is predicted to gain under 4 meV more in the first or 8 meV in the second, and that gain is counted. One that runs out of steps may have up to 50 meV left. The size correction (after Kumagai and Oba) uses a static permittivity of 24, from our DFT code's perturbation theory with r²SCAN. That functional gives this crystal a direct gap of only 0.18 eV, so the permittivity is a rough one, from a coarse k-mesh that avoids the points of high symmetry.", "Aligned by the mean electrostatic potential, HSE06's valence-band top lies 0.06 eV below r²SCAN's, and its conduction-band bottom 0.41 eV above r²SCAN's, whose gap is 0.13 eV with the supercell's settings. Unless it is said below, a deep level stays put while those edges move, so its depth changes by that edge's shift.", "The level (+1/0) is shallow: no deeper state of its electron was found by a search that began in PBEsol, and a hydrogen-like model with a calculated band mass of 0.98 free-electron masses binds it by roughly 0.023 eV.", "At a charge of +1, it has 2 Co at 2.40 Å and 2 As at 2.60 to 2.75 Å, where As had 2 Co at 2.33 Å and 2 As at 2.47 to 2.60 Å.", "This method can miss carriers that trap themselves on low-spin Co in its oxides, so it may miss one on Co here, and a shallow level may in truth be deep. At a charge of −1 the extra electrons spread widely from each of the search's usual starting structures that settled in PBEsol, whose conduction band lies too low. So four distorted starting structures were relaxed again at a k-point where that band lies 0.15 eV higher. None gave a settled structure with those electrons localised in the gap. A DX centre isn't ruled out.", "The remaining notes are on the crystal's structure and ground state.", "In r²SCAN, a gap as narrow as this crystal's is often half the real one, or less."], "on_the_method": {"known_error": "Twenty donors' levels were 0.15 eV from measured ones on average, but the seven deeper than 0.1 eV were 0.4 off and the worst 1.4; formation energies were 0.5 eV off for Schottky and Frenkel pairs, nearly all in halides, and a like calculation of neutral oxygen vacancies was 0.8 eV off."}}, "run_times": {"this_property": ["Our DFT code, r²SCAN single point (16 atoms, 32 k-points): 14 s on 4 vCPUs (Intel Xeon Platinum 8175M).", "Our DFT code, HSE06 single point with band energies, 2 runs (16 atoms, 4×4×4 k-mesh): 55 s (bands at 2 k-points) and 2.3 min (bands at 1 k-point) on 16 vCPUs.", "Our DFT code, r²SCAN single point with band energies (16 atoms, 4×4×4 k-mesh, bands at 4 k-points): 8 s on 4 vCPUs (Intel Xeon 6975P-C).", "Our DFT code, r²SCAN DFPT permittivity and Born charges with their ground state (16 atoms, 3×3×3 k-mesh): 26 min on 4 vCPUs (Intel Xeon 6975P-C).", "Our DFT code, r²SCAN DFPT Γ-point phonons with their ground state (16 atoms, 3×3×3 k-mesh): 93 min on 4 vCPUs (Intel Xeon Platinum 8124M).", "pydefect, finite-size charge corrections, 9 runs: 2 to 4 s each on 4 vCPUs (AMD EPYC), summing to 20 s.", "Its runs, timed or not, include those on the perfect crystal, and any on an element, but not those behind its hull of competing phases."]}}